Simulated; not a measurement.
{"formula": "Pd9Zn2Sb", "space_group": "P4/mmm", "property": "plasma frequency and Fermi velocity", "method": {"name": "r²SCAN", "program": "The DFT code and BoltzTraP2 26.3.1", "known_error": "In our tests on 28 metals, its plasma frequencies missed the measured ones by 13% in the median and were mostly too high, most of all in the magnets Fe and FeSn, at 1.7 and 2.6 times the measured."}, "notes": ["BoltzTraP2 interpolated the bands from 1800 irreducible k-points. The sums over the Fermi surface are at 300 K, without spin–orbit coupling. The plasma frequency is Drude's, unscreened. All electrons are taken to have one mean free path λ, which isn't calculated. Correlations that make electrons heavier are left out."], "values": {"plasma_frequency_eV": 3.87, "rms_fermi_velocity_1e5_m_per_s": 3.13, "resistivity_times_mean_free_path_1e-16_ohm_m2": 12.5, "lowest_plasma_frequency_eV": 3.78, "highest_plasma_frequency_eV": 3.91, "resistivity_times_mean_free_path_along_best_axis_1e-16_ohm_m2": 12.0, "resistivity_times_mean_free_path_along_worst_axis_1e-16_ohm_m2": 12.8}, "structure": {"cell": {"a": 3.944, "c": 11.65}, "sites": [["Pd", "1a", 0, 0, 0], ["Pd", "2e", 0, 0.5, 0.5], ["Pd", "2g", 0, 0, 0.337], ["Pd", "4i", 0, 0.5, 0.1742], ["Zn", "2h", 0.5, 0.5, 0.3404], ["Sb", "1c", 0.5, 0.5, 0]], "relaxed_in": "r²SCAN", "starting_structure": "a calculated one from the Alexandria database"}, "ground_state": {"method": "r²SCAN", "program": "dft", "energy_above_hull_meV_per_atom": 55, "magnetic_order": "none"}, "notes_on_the_results": {"notes": ["The plasma frequency is 3.91 eV in the ab plane and 3.78 along c, with a root mean square of 3.87. On their own k-mesh, these sums have 0.88 states per eV and atom at the Fermi level.", "The resistivity times λ is 12.8 × 10⁻¹⁶ Ω m² in the ab plane and 12.0 along c, with a harmonic mean of 12.5."]}, "run_times": {"this_property": ["r²SCAN single point with band energies (12 atoms, 256 k-points, bands at 56 k-points): 45 s on 4 vCPUs (Intel Xeon).", "r²SCAN single point with band energies, 10 runs (12 atoms, 256 k-points): from 11 s (bands at 300 k-points) to 42 s (bands at 320 k-points) on 16 vCPUs, summing to 4.2 min.", "BoltzTraP2, band interpolation and Boltzmann transport, 5 runs (12 atoms, 8 bands): from 5 s (56 irreducible k-points) to 38 s (1,800 irreducible k-points) on 4 vCPUs (AMD EPYC), summing to 67 s.", "Together these used 74 vCPU-minutes."]}}